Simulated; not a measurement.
{"film": "amorphous In–Ga–Zn oxide (In:Ga:Zn = 10:1:1)", "defect": "one H in an oxygen vacancy", "method": "Plane-wave PAW DFT in VASP 6.6.1, with the potentials In_d, Ga_d_GW, Zn, O and H, at 450 eV, in a periodic amorphous cell of about 72 metal atoms, made self-consistent at the one k-point (¼, ¼, ¼). Each run begins with a rough one in PBEsol, which in a charged cell gives a BRMIX warning, as it starts from neutral atoms. Every run is a single point at a structure that r²SCAN relaxed in our DFT code, in a cell that a learned potential had quenched. A defect's structure is a minimum from a search about one site. It needn't be the lowest there, nor its charge the stable one. The cell has one defect for about 100 O, and a uniform background cancels any charge. Its O are matched to the perfect film's by the least movement, which also names any vacant site, and a distance from the defect is from the nearest of that site and its H. r²SCAN and LAK are meta-GGAs, and HSE06 is a screened hybrid. A shift is a core electron's binding energy, as XPS sees it, less its element's mean in the perfect cell. An initial-state shift has no hole, and is that of the depth of r²SCAN's 1s level, for the metals too. A shift with the hole comes from the cost in total energy of taking an electron from one atom's O 1s, In 3d, Ga 2p or Zn 2p shell and out of the cell, while the valence electrons relax, without spin, and the atoms and the other core electrons are held. That cost less the 1s level's depth is set against its mean over eight O, or two atoms of that metal, drawn at random from the perfect cell, and the difference is added to the initial-state shift. A defect's cell is aligned with the perfect one on the levels of the half of the atoms that lie furthest from the defect. The atoms described are any hydroxyl's O, the nearest metal to any H on metal and, where electrons are trapped, the nearby metal or pair of metals whose spheres gain most s electrons in r²SCAN. Beside an H, those must also match the metals that hold the electrons in our DFT code. If that leaves no O or no metal, the most changed one is added, which is that within 4 Å whose 1s level the defect moves most, up or down. In, Ga and Zn count as bonded to O within 2.65, 2.35 and 2.5 Å, and to H within 2.45, 2.2 and 2.25, and H to O within 1.3.", "film's_making": "The film is modelled by 7 cubic, periodic and stoichiometric cells of 177 atoms, with no surface and no hydrogen of their own. A learned potential cooled each from a melt, at 30 K/ps from 1,900 to 700 K, at no pressure. Most compositions were cooled more slowly, but those like this one then tend to crystallise. 1 more of this film's cells was dropped for beginning to crystallise. r²SCAN relaxed the cells to zero pressure, though a cube keeps a shear stress of about 1 GPa, and aged them: it put a vacancy (neutral, and +2) or a proton at each O, or a hydride beside each metal atom, relaxed, undid that and relaxed again, and kept any form that was over 0.04 eV lower with no O–O or metal–metal bond. A wider search can still find lower ones. A sputtered or ALD film isn't made so, and its structure may differ.", "known_errors": "An initial-state shift can have the wrong sign beside a defect: in our first 450 or so defects, r²SCAN's hole added 0.4 to 1.0 eV at a hydroxyl, and took 0.3 to 1.0 eV from a metal with trapped electrons, 0.2 ± 0.1 from a hydride's metal and 0.1 ± 0.2 from an O beside a vacancy. Beside a charged defect that was alone, with no free carriers, the shifts would be roughly 0.2 eV higher for each positive charge and lower for each negative one, which can be 100% of them, and that isn't added. The few drawn atoms leave the zero of the shifts with a hole unsure by about 0.04 eV, or 8% of a shift of 0.5 eV. In five defects' cells, a cutoff of 600 eV or four k-points moved r²SCAN's shifts by at most 0.01 eV, or 2% of their mean size. Between gases, such shifts were within about 5% of those of PySCF with all electrons, though each metal had only two or three gases. No larger cell was tried, and no second code has repeated a film.", "lab_check": "Against hydroxyls' measured O 1s shifts in eight crystalline hydroxides and oxyhydroxides, r²SCAN's were 14% (0.16 eV) off on average, mostly too small, which passes our bar of 25%. LAK's and HSE06's were 12% off. In amorphous InGaZnO₄, ZnGa₂O₄ and ZnAl₂O₄, seven separations of O 1s from a metal's line, less the same in that metal's own oxide, were 92% (0.23 eV) off in r²SCAN, which misses that bar, though the sources themselves scatter by 0.1 to 0.3 eV. The shifts of metal–metal bonds in GaSe and InSe had the right sign and were 33% too small, but are too few for a test. No shift at a vacancy or a hydride was checked.", "series": "XPS shifts: single H atoms in oxygen vacancies in amorphous In–Ga–Zn oxide (In:Ga:Zn = 10:1:1)", "cell": {"name": "cell 2, site 141", "atoms_with_no_defect": "In60 Ga6 Zn6 O105", "side_Å": 13.31, "film's_density_g/cm³": 6.57}, "charge": "+1", "hydrogen_is": "H on metal", "metals_about_the_vacant_site_in_the_perfect_film": "In3", "atoms_within_4_Å_of_the_defect_or_described_below,_by_their_numbers_in_this_cell,_xyz_in_Å": "the vacant site: -0.38 -0.49 0.21; H 176: 0.00 0.00 0.00; In 8: 0.11 -0.50 -1.75; In 15: 0.80 1.37 1.12; In 3: -1.65 -1.19 2.03; O 136: -0.50 0.55 2.55; O 115: 0.11 -2.27 2.01; O 116: 1.37 -2.11 -1.14; O 170: -1.99 -0.20 -2.02; O 84: 2.27 -0.09 1.65; O 97: -1.51 2.51 0.11; O 148: -3.31 -0.33 0.87; O 137: 0.14 1.40 -2.71; O 112: 1.34 2.72 -0.37; In 50: 0.79 -3.33 0.40; In 41: -2.16 1.89 -1.85; In 9: -3.67 -1.07 -1.16; In 40: 1.53 -1.22 3.23; O 139: 3.00 0.65 -2.23; O 129: 0.20 -1.20 -3.71; In 34: 3.33 -1.48 -1.53; In 4: 1.95 2.51 -2.40", "atoms": [{"line": "O 1s of atom 115", "is": "the most changed O within 4 Å", "neighbours_(and_how_many_O_each_metal_has)": "In at 2.04 Å (4 O), In at 2.07 Å (5 O), In at 2.15 Å (5 O)", "from_the_defect_Å": 2.58, "in_the_perfect_film": "In at 2.04 Å (4 O), In at 2.13 Å (5 O), In at 2.15 Å (6 O)", "moved_from_there_Å": 0.35, "initial-state_shift_in_r²SCAN_eV": 0.41, "of_which_the_change_from_the_perfect_film_eV": 0.31, "shift_with_the_hole_eV": {"r²SCAN": 0.47, "LAK": 0.49, "HSE06": 0.51}}, {"line": "In 3d of atom 8", "is": "the nearest metal to an H on metal", "neighbours": "O at 2.08, 2.13, 2.13 and 2.13 Å; H at 1.83 Å; nearest metal In at 3.07 Å", "from_the_defect_Å": 1.83, "in_the_perfect_film": "O at 2.03, 2.07, 2.15, 2.16 and 2.19 Å; nearest metal In at 3.08 Å", "moved_from_there_Å": 0.24, "initial-state_shift_in_r²SCAN_eV": 0.32, "of_which_the_change_from_the_perfect_film_eV": 0.28, "shift_with_the_hole_eV": {"r²SCAN": 0.14, "LAK": 0.11, "HSE06": 0.15}}], "other_atoms_within_4_Å": {"columns": "the atom (and its neighbours), its distance from the defect in Å, its initial-state shift in r²SCAN, and the change in that from the perfect film, in eV", "rows": ["In 15 (4 O and 1 H, was 6 O) 1.94 0.48 0.22", "In 3 (5 O, was 6 O) 2.33 0.58 0.30", "O 136 (In2Ga) 2.56 0.45 0.28", "O 116 (In3) 2.74 0.66 0.14", "O 170 (In3, was In3Zn) 2.76 0.04 -0.22", "O 84 (In3) 2.81 -0.11 0.11", "O 97 (In3, was In4) 2.93 -0.40 -0.14", "O 148 (In4) 3.00 0.25 0.10", "O 137 (In4) 3.05 -0.11 -0.13", "O 112 (In4) 3.06 0.17 0.01", "In 50 (4 O) 3.08 0.64 0.01", "In 41 (6 O) 3.41 -0.18 -0.20", "In 9 (5 O) 3.61 -0.14 -0.16", "In 40 (5 O) 3.65 -0.02 0.12", "O 139 (In4) 3.79 0.08 0.03", "O 129 (In3) 3.90 -0.09 -0.06", "In 34 (5 O) 3.96 0.17 0.02", "In 4 (6 O) 3.99 -0.12 -0.10"]}, "initial-state_shifts_in_r²SCAN_of_the_cell's_104_O": {"mean_change_from_the_perfect_film_of_the_11_within_4_Å_eV": 0.04, "greatest_eV": {"here": 1.16, "at_the_same_sites_in_the_perfect_film": 1.03}, "number_over_+0.8_eV": {"here": 2, "at_the_same_sites_in_the_perfect_film": 2}}, "rough_addition_to_the_shifts_beside_the_defect_if_it_were_alone,_with_no_background_or_free_carriers,_as_a_point_charge_in_the_film's_calculated_static_permittivity_eV": 0.17, "mean_seconds_for_one_hole_on_16_vCPUs,_with_the_last_two_starting_from_r²SCAN's_orbitals": {"the start in PBEsol": 223, "r²SCAN": 318, "LAK": 418, "HSE06": 2013}, "run_times": ["r²SCAN ground state, with core levels and field gradients, in VASP, 2 runs (177 atoms): 630 to 661 s each on 16 vCPUs (Intel Xeon).", "single points with a core hole in r²SCAN, then LAK, then HSE06, in VASP, 2 runs (177 atoms): 2,712 to 3,236 s each on 16 vCPUs (Intel Xeon).", "LAK ground state, with core levels and field gradients, in VASP (177 atoms): 1,117 s on 16 vCPUs (AMD EPYC).", "HSE06 ground state, with core levels and field gradients, in VASP (177 atoms): 3,631 s on 16 vCPUs (AMD EPYC)."]}